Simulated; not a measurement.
{"formula": "C18H14Cl2CoN2", "space_group": "P2/c", "property": "effective masses", "method": {"name": "r²SCAN+rVV10 without spin–orbit coupling or phonons, as the bare bands' conductivity masses, averaged over each edge's carriers at 300 K", "program": "The DFT code and BoltzTraP2 26.3.1"}, "notes": ["A carrier's mass is the harmonic mean over directions.", "The distance to the next band is the least at one k-point, among the states within 0.1 eV of the edge.", "The moments are held in their order, which a real crystal may have lost at 300 K. Another order, even of nearly the same energy, can halve or double a heavy mass.", "Values are capped at 50 mₑ. A heavier mass is only rough, and the interpolation's noise can make it far too light.", "The remaining notes are on the crystal's structure and ground state.", "Without a U, the gap in r²SCAN+rVV10 of a compound with moments on an open d shell can be several times too narrow.", "r²SCAN+rVV10 can choose the wrong magnetic order, or give one to a crystal that really has none."], "caution": "Some of these results are doubtful; see the notes after them.", "values": {"electron_mass_mₑ": "over 50", "electron_masses_by_direction_mₑ": {"at 3° from the normal to the ab plane": 37, "at 3° from a": "over 50", "along b": "over 50"}, "electron_density_of_states_mass_mₑ": 13, "effective_density_of_conduction_states_at_300_K_per_cm3": 1.1e+21, "distance_to_the_next_conduction_band_of_its_spin_eV": 0.0, "hole_mass_mₑ": "over 50", "hole_masses_by_direction_mₑ": {"at 11° from the normal to the ab plane": "over 50", "along b": "over 50", "at 11° from a": "over 50"}, "hole_density_of_states_mass_mₑ": 18, "effective_density_of_valence_states_at_300_K_per_cm3": 1.9e+21, "distance_to_the_next_valence_band_of_its_spin_eV": 0.0}, "structure": {"cell": {"a": 7.439, "b": 7.004, "c": 16.288, "beta": 117.58}, "sites": [["N", "4g", 0.1415, 0.0179, 0.3629], ["H", "4g", 0.0654, 0.359, 0.4078], ["H", "4g", 0.1581, 0.4682, 0.5671], ["H", "4g", 0.165, 0.1972, 0.7823], ["H", "4g", 0.3274, 0.2541, 0.6997], ["H", "4g", 0.3419, 0.4226, 0.9086], ["H", "4g", 0.4139, 0.0805, 0.1753], ["H", "4g", 0.4268, 0.3235, 0.0723], ["Co", "2e", 0, 0.1884, 0.25], ["C", "4g", 0.1417, 0.2642, 0.4665], ["C", "4g", 0.1893, 0.0775, 0.4511], ["C", "4g", 0.1921, 0.3239, 0.5549], ["C", "4g", 0.2, 0.1554, 0.8522], ["C", "4g", 0.2897, 0.2008, 0.6312], ["C", "4g", 0.2918, 0.0464, 0.0284], ["C", "4g", 0.302, 0.2843, 0.9249], ["C", "4g", 0.3387, 0.0184, 0.6182], ["C", "4g", 0.3468, 0.2303, 0.0131], ["Cl", "4g", 0.2517, 0.3688, 0.254]], "relaxed_in": "r²SCAN+rVV10", "starting_structure": "a measured one from the Crystallography Open Database"}, "ground_state": {"method": "r²SCAN+rVV10", "program": "dft", "energy_above_hull_meV_per_atom": 187, "magnetic_order": "antiferromagnetic"}, "notes_on_the_results": {"notes": ["Electrons: 37.3 mₑ at 3° from the normal to the ab plane, 100 at 3° from a and 170 along b, with a harmonic mean of 71. Their density-of-states mass, with all bands and valleys, is 12.6 mₑ. At the edge's own wavevector, the next band of its spin lies 0.06 eV higher. Among the states within 0.1 eV of the edge, that vertical distance falls to zero.", "Holes: 460 mₑ at 11° from the normal to the ab plane, 870 along b and 990 at 11° from a, with a harmonic mean of 690. Their density-of-states mass, with all bands and valleys, is 18.0 mₑ. At the edge's own wavevector, the next band of its spin lies 0.01 eV lower. Among the states within 0.1 eV of the edge, that vertical distance falls to zero.", "HSE06 puts a band edge in another valley, so the masses may differ from these.", "The gap of these bands, 1.90 eV, is well under HSE06's, 3.58, but HSE06 can overstate the gaps of such compounds, so either may be the nearer.", "The magnetic cell is twice as large as the crystal's primitive cell. That folds the bands, so the next band can be the same one, brought from another wavevector.", "The remaining notes are on the crystal's structure and ground state.", "Its volume ends 6% smaller than in the measured structure from which it began. The calculation leaves out thermal and zero-point expansion.", "The spins lie 7.0 Å or more apart and hardly couple, so they would be paramagnetic at all but the lowest temperatures."], "on_the_method": {"known_error": "We have no test on magnets or on crystals of molecules or on bands as narrow as its electrons' and holes', whose masses depend strongly on the functional, and whose real carriers often hop as small polarons."}}, "run_times": {"this_property": ["r²SCAN+rVV10 single point with band energies, 7 runs (148 atoms, 32 k-points, spin-polarised): from 71 s (bands at 14 k-points) to 9.3 min (bands at 160 k-points) on 16 vCPUs, summing to 30 min.", "BoltzTraP2, band interpolation and Boltzmann transport (148 atoms, 24 bands, 19 irreducible k-points): 4 s on 4 vCPUs (Intel Xeon).", "Together these used 8.1 vCPU-hours."]}}